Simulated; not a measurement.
{"formula": "Ba2YO4", "space_group": "I4/mmm", "property": "optical response and colour of a metal", "method": {"name": "r²SCAN", "program": "dft", "known_error": "In our tests on 21 metals, its reflectance near 633 nm missed the measured one by 4 percentage points in the median, but by 19 to 28 in copper, TiN and AuAl₂, and in an earlier test by 38 in VN."}, "notes": ["The spectrum is that of independent particles, without local fields or spin–orbit coupling. The free electrons' damping isn't calculated, but taken as 0.1 eV. The transitions between bands are smeared by 0.1 eV, and their lifetimes, which would smooth peaks and dips, are left out.", "A reflectance is a flat surface's at normal incidence, and the colour is that of its mirror reflection in daylight. They and ε are means over polarisations. The film is free-standing and has that mean ε, and the sunlight is AM1.5G. The sphere is far smaller than the wavelength, and a value for a range is a mean over photon energy. The dip is the lowest clear local minimum from 390 to 750 nm, and its place is only rough.", "These are the figures of the magnetic order that is given, and can change much with that order. The plasma energy and colour can be far off if the moments are false.", "The lowest plasmon is taken as the first energy at which ε₁ rises through zero with an ε₂ under 2, or under 5 if that zero is sharp. The strongest peak of energy loss can lie far higher.", "The remaining notes are on the crystal's structure and ground state.", "Without a U, r²SCAN can turn an insulating oxide or halide with moments into a metal.", "r²SCAN can give a metal moments that are too large, or that the real one lacks, and can choose the wrong order."], "structure": {"cell": {"a": 4.39, "c": 13.344}, "sites": [["Ba", "4e", 0, 0, 0.3578], ["Y", "2a", 0, 0, 0], ["O", "4c", 0, 0.5, 0], ["O", "4e", 0, 0, 0.1688]], "relaxed_in": "r²SCAN", "starting_structure": "a calculated one from the Alexandria database"}, "values": {"unscreened_plasma_energy_of_free_electrons_eV": 1.55, "least_unscreened_plasma_energy_over_polarisations_eV": 1.12, "polarisation_of_plasmon_and_onset": "across c", "lowest_plasmon_eV": 0.95, "interband_onset_eV": null, "width_of_clear_window_above_plasmon_eV": 0.02, "reflectance_percent": {"450 nm": 5, "550 nm": 12, "633 nm": 34, "650 nm": 34}, "permittivity_at_633_nm": {"ε1": 0.85, "ε2": 0.16}, "dip_in_reflectance": {"wavelength_nm": 480, "reflectance_percent": 5}, "interband_ε2": {"0.5 eV": 8.6, "0.75 eV": 7.7, "1 eV": 11, "1.25 eV": 7.8, "1.5 eV": 2.0, "2 eV": 0.13, "3 eV": 0.0, "5 eV": 0.09}, "colour_CIELAB": {"L*": 49, "a*": 27, "b*": 37, "C*": 45}, "sunlight_absorbed_by_an_opaque_piece_percent": 72, "daylight_through_a_10_nm_film_percent": 98, "width_of_hyperbolic_range_eV": 0.92, "absorption_of_a_small_sphere_in_water_um2_per_um3": {"400 to 700 nm": 11, "700 to 1350 nm": 7.6}, "mean_interband_ε2_from_800_to_2500_nm": 7.2}, "ground_state": {"method": "r²SCAN", "program": "dft", "energy_above_hull_meV_per_atom": 117, "magnetic_order": "ferromagnetic"}, "notes_on_the_results": {"notes": ["The free electrons' plasma energy is 1.55 eV (1.7 across c and 1.1 along c). The plasmon is given for light polarised across c, where the crystal conducts best. With the transitions between bands, the lowest plasmon lies at 0.95 eV, where that polarisation's ε₁ rises through zero and ε₂, with the free electrons' part, is 1.3. By axis, the lowest plasmons are: 0.95 eV across c and 2.25 eV (a zero at 0.19 eV is too damped) along c.", "Up to 8 eV, the mean ε₂ of the transitions between bands has a local peak of 11 at 1.1 eV. For light polarised across c, the ε₂ of the transitions between bands is already over 1 at 0.3 eV, the lowest energy that is looked at, so no onset is given. But it falls under 1 higher up. Counting only energies below 5 eV, it stays there longest from 1.64 eV, and that stretch ends at 5.65 eV. It stays under 1 from the plasmon up to 0.97 eV, which is a clear window of 0.02 eV, less than the transitions are smeared by.", "At 633 nm, by axis, ε is 2.2 + 0.18i across c and −1.9 + 0.12i along c. Depending on the polarisation, it reflects 4% across c and 94% along c, a contrast of 90 points.", "Between 0.5 and 5 eV, a small sphere of it in water absorbs with its most prominent peak at 1.81 eV, where its cross-section for each volume is 412 μm² per μm³ and ε is −3.5 + 0.15i for the polarisation that absorbs most. The sphere's plasmon needs ε₁ near −3.5 and a small ε₂.", "From 1.27 eV to 2.19 eV the crystal is hyperbolic: ε₁ is negative for one polarisation and positive for another, and in both larger in size than ε₂. The loss matters least at 1.99 eV, where ε is 2.3 + 0.17i across c and −1.6 + 0.12i along c. Its lower end is set by the negative ε₁, and just beyond it ε is −19 + 20i along c. Its upper end is set by the negative ε₁, and just beyond it ε is −0.22 + 0.25i along c."]}, "run_times": {"this_property": ["r²SCAN single point with independent-particle optics (7 atoms, 800 k-points, 53 empty bands, spin-polarised): 43 min on 4 vCPUs (AMD EPYC)."]}}